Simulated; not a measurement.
{"material": "amorphous Zr₆₇Ti₃₃ oxide", "family": "optical oxide films and glasses", "design": {"base": "Zr", "second": "Ti", "second_percent": 33, "third": null, "third_percent": 0, "fourth": null, "fourth_percent": 0}, "nominal_atomic_percent": {"O": 66.67, "Ti": 11.0, "Zr": 22.33}, "method": "One cell of this glass, which learned potentials quenched from the melt and DFT then relaxed. One cell's values scatter about the glass's. Springs kept the hot anions from pairing. So fast a quench leaves more disorder than a real glass has, and the composition may really crystallise or unmix. VASP then calculated the cells in r²SCAN+rVV10 at one k-point, without spin. A cell counts as relaxed if no force is over 0.15 eV/Å. A learned potential proposes how the ions follow a strain or a field, and directions in which it slides are pinned. That can leave one cell's modulus a fifth too high. The moduli are Voigt's averages, an upper bound. Neighbours are counted within 1.32 times the cation's usual distance to its three nearest anions, and their means are over the cations. The mean bond length averages each kind of bond's median. The formation energy is from the elements' crystals and molecules, whose runs had their own cutoff and k-meshes, with no correction. The electrons' responses are plain r²SCAN's. The spectrum is of independent electrons on a finer mesh, with the empty bands raised by HSE06's shift. Tauc's line is fitted where α is 30,000 to 200,000 per cm, and no gap is given where it ends well below the cells' lowest transitions. The index is at 633 nm, from ε∞ in a finite field, with that spectrum's dispersion.", "check_against_measurements": {"summary": "Against measurements on dense films and bulk glasses of oxides and oxynitrides, this method's mean error, and its root-mean-square error in a change, were: density 1% low and 5% (45 cases); Young's modulus 18% low and 21% (29 cases); index 1% high and 3% (34 cases); dielectric constant κ 3% low and 37% (76 cases); Tauc gap 13% low and 23% (31 cases, and 1 with no value). Over amorphous materials of all sorts, they were 1% high and 2% for 50 bond lengths, and 1% high and 13% for 53 coordination numbers. No formation energy or thermal conductivity was compared.", "properties": {"density": {"bar": "met", "least_change_taken_as_resolved": "12%"}, "Young's modulus": {"bar": "missed, with an error in a change of 21% (23% among films), against a bar of 11% and 64% for predicting no change", "least_change_taken_as_resolved": "26%"}, "refractive index": {"bar": "missed, with an error in a change of 4.1% among films, against a bar of 3.5% and 19% for predicting no change", "least_change_taken_as_resolved": "7%"}, "dielectric constant κ": {"bar": "missed, with an error in a change of 37% (45% among films), against a bar of 15% and 90% for predicting no change", "least_change_taken_as_resolved": "57%"}, "Tauc gap": {"bar": "missed, with an error in a change of 23%, against a bar of 9% and 39% for predicting no change", "least_change_taken_as_resolved": "26%"}, "mean bond length": {"bar": "missed, with an error in a change of 2.7% among films, against a bar of 2% and 22% for predicting no change", "least_change_taken_as_resolved": "4%"}, "mean coordination number": {"bar": "missed, with an error in a change of 13% (15% among films), against a bar of 10% and 69% for predicting no change", "least_change_taken_as_resolved": "17%"}}}, "known_limit": "In the comparison with measurements, five of nine films with much La or Zr had a calculated κ of 1.6 to 1.8 times the measured one, though two of LaLuO₃ had a third too little. So a rise in κ that comes from adding either may not be real.", "atoms_in_the_cell": {"O": 68, "Ti": 11, "Zr": 23}, "density_g_per_cm3": 5.0, "youngs_modulus_gpa": 110.555, "mean_coordination": 6.235, "mean_bond_length_angstrom": 2.079, "formation_energy_ev_per_atom": -3.538, "static_dielectric_constant": 25.328, "refractive_index": 2.247, "tauc_gap_ev": 4.424, "bulk_modulus_gpa": 102.741, "shear_modulus_gpa": 41.856, "electronic_dielectric_constant": 4.84, "hse06_gap_between_levels_at_gamma_ev": 4.335, "failures": [], "structure_from_the_learned_potential": {"cubic_cell_side_angstrom": 10.732, "positions_angstrom": {"O": [[4.568, 9.913, 4.451], [8.757, 7.332, 1.927], [2.345, 8.083, 1.658], [4.345, 6.886, 0.902], [3.51, 3.451, 8.236], [3.789, 7.48, 4.909], [5.175, 1.417, 8.792], [0.463, 1.635, 6.629], [7.186, 8.838, 5.158], [4.139, 9.679, 2.026], [6.826, 0.882, 4.664], [7.567, 7.214, 10.15], [3.162, 6.303, 7.327], [8.876, 6.854, 7.54], [9.57, 9.664, 7.258], [1.529, 10.235, 4.199], [5.852, 3.295, 6.511], [5.376, 3.138, 10.555], [0.958, 3.549, 8.732], [5.309, 8.39, 10.081], [7.036, 8.661, 7.589], [7.511, 10.355, 9.354], [8.305, 2.038, 10.433], [9.706, 4.063, 7.143], [7.649, 5.167, 5.665], [5.895, 0.327, 0.513], [4.147, 8.906, 7.648], [1.789, 4.145, 6.465], [1.482, 4.517, 2.431], [9.494, 0.0, 4.67], [1.661, 10.245, 7.829], [4.026, 4.484, 1.96], [5.318, 5.581, 9.118], [1.623, 7.037, 3.733], [10.672, 2.843, 0.497], [9.372, 9.562, 0.055], [1.132, 2.753, 4.239], [0.175, 5.246, 4.891], [10.499, 8.784, 2.724], [9.616, 1.071, 2.271], [1.34, 8.275, 6.169], [5.866, 10.624, 6.797], [8.928, 7.244, 4.542], [3.209, 1.261, 6.621], [6.184, 4.032, 3.665], [0.364, 6.523, 1.235], [2.437, 5.393, 10.16], [5.912, 6.733, 6.221], [7.101, 1.886, 2.263], [0.227, 1.131, 9.389], [6.039, 6.958, 3.387], [9.439, 4.822, 2.271], [7.258, 10.024, 2.449], [0.908, 6.279, 7.893], [8.25, 1.691, 6.835], [4.321, 1.822, 4.113], [2.052, 8.337, 9.99], [0.957, 10.399, 1.192], [2.636, 1.826, 10.204], [10.074, 7.293, 9.76], [9.582, 4.727, 9.787], [4.39, 1.935, 1.759], [7.561, 3.744, 8.384], [6.886, 5.241, 0.829], [3.806, 10.337, 10.076], [3.483, 4.78, 4.58], [1.67, 1.905, 2.081], [9.209, 2.852, 4.318]], "Ti": [[5.808, 6.566, 10.483], [1.095, 1.39, 0.357], [2.325, 4.84, 8.445], [8.363, 1.404, 3.731], [3.723, 8.779, 0.392], [7.851, 3.493, 6.637], [4.484, 1.439, 10.61], [10.049, 5.655, 8.248], [0.356, 3.4, 5.744], [7.798, 6.942, 6.066], [0.141, 10.464, 2.95]], "Zr": [[2.095, 6.046, 5.515], [5.392, 5.51, 4.634], [4.972, 1.535, 5.956], [9.688, 2.73, 9.229], [7.544, 8.184, 3.215], [2.296, 8.184, 7.96], [2.51, 5.905, 1.309], [8.599, 8.601, 8.997], [5.98, 3.649, 1.753], [5.218, 8.645, 5.96], [10.405, 6.466, 3.298], [5.434, 0.425, 2.822], [0.373, 8.445, 0.526], [5.512, 3.634, 8.63], [5.541, 10.059, 8.853], [0.537, 10.232, 6.213], [7.924, 10.472, 6.329], [7.954, 0.34, 0.578], [10.63, 3.193, 2.539], [8.88, 5.94, 0.522], [3.009, 3.099, 3.115], [2.917, 8.786, 3.569], [1.976, 1.756, 8.106]]}}, "structure_relaxed_by_dft": {"cubic_cell_side_angstrom": 10.723, "positions_angstrom": {"O": [[4.597, 9.843, 4.418], [8.815, 7.373, 1.943], [2.334, 8.081, 1.628], [4.346, 6.887, 0.948], [3.492, 3.481, 8.19], [3.793, 7.425, 4.925], [5.151, 1.442, 8.754], [0.425, 1.654, 6.611], [7.204, 8.825, 5.202], [4.117, 9.666, 2.013], [6.802, 0.903, 4.697], [7.537, 7.218, 10.174], [3.13, 6.294, 7.301], [8.855, 6.863, 7.541], [9.558, 9.634, 7.302], [1.579, 10.244, 4.163], [5.828, 3.388, 6.485], [5.385, 3.114, 10.565], [0.939, 3.57, 8.748], [5.271, 8.393, 10.077], [6.976, 8.684, 7.632], [7.497, 10.376, 9.336], [8.318, 2.031, 10.416], [9.681, 4.084, 7.169], [7.691, 5.163, 5.625], [5.882, 0.315, 0.492], [4.123, 8.898, 7.63], [1.735, 4.148, 6.486], [1.501, 4.398, 2.361], [9.393, 0.022, 4.834], [1.642, 10.257, 7.756], [4.045, 4.449, 2.004], [5.272, 5.585, 9.149], [1.694, 6.943, 3.653], [10.664, 2.846, 0.5], [9.36, 9.56, 0.048], [1.145, 2.762, 4.247], [0.169, 5.223, 4.841], [10.638, 8.883, 2.636], [9.622, 1.007, 2.293], [1.3, 8.265, 6.091], [5.823, 10.62, 6.787], [8.983, 7.288, 4.544], [3.197, 1.298, 6.554], [6.238, 4.015, 3.674], [0.386, 6.481, 1.233], [2.462, 5.369, 10.187], [5.948, 6.707, 6.257], [7.09, 1.847, 2.257], [0.231, 1.142, 9.343], [6.1, 6.919, 3.477], [9.437, 4.825, 2.291], [7.248, 10.018, 2.472], [0.908, 6.326, 7.957], [8.209, 1.728, 6.931], [4.339, 1.801, 4.106], [2.039, 8.317, 9.94], [1.058, 10.38, 0.967], [2.65, 1.904, 10.156], [10.032, 7.255, 9.77], [9.518, 4.726, 9.8], [4.32, 1.892, 1.743], [7.521, 3.804, 8.397], [6.868, 5.244, 0.864], [3.767, 10.355, 10.06], [3.492, 4.696, 4.598], [1.548, 1.71, 2.151], [9.215, 2.797, 4.316]], "Ti": [[5.787, 6.578, 10.501], [1.109, 1.444, 0.256], [2.31, 4.863, 8.463], [8.361, 1.323, 3.776], [3.686, 8.777, 0.377], [7.838, 3.528, 6.666], [4.477, 1.42, 10.601], [10.038, 5.706, 8.308], [0.313, 3.421, 5.725], [7.821, 6.932, 6.044], [0.404, 10.595, 2.712]], "Zr": [[2.133, 5.994, 5.484], [5.418, 5.433, 4.698], [4.993, 1.574, 5.963], [9.665, 2.753, 9.183], [7.56, 8.188, 3.245], [2.257, 8.211, 7.909], [2.519, 5.883, 1.35], [8.569, 8.608, 9.001], [5.985, 3.633, 1.769], [5.226, 8.609, 5.969], [10.425, 6.49, 3.279], [5.412, 0.405, 2.818], [0.363, 8.415, 0.511], [5.474, 3.648, 8.647], [5.523, 10.056, 8.843], [0.481, 10.217, 6.136], [7.906, 10.484, 6.404], [7.951, 0.347, 0.583], [10.587, 3.168, 2.555], [8.849, 5.934, 0.557], [2.981, 3.03, 3.106], [2.932, 8.744, 3.57], [1.969, 1.775, 8.033]]}}, "run_times": ["melt and quench on the learned potential PET-MAD-S 1.6 (with VASP's single points, to correct its pressure), 6 runs (99 to 102 atoms): 5,709 to 6,135 s each on 4 vCPUs (Intel Xeon).", "r²SCAN+rVV10 relaxation in VASP, 6 runs (99 to 102 atoms): 321 to 2,216 s each on 16 vCPUs (AMD EPYC, Intel Xeon).", "r²SCAN response to a field in VASP, 4 runs (99 to 102 atoms): 1,593 to 2,811 s each on 16 vCPUs (AMD EPYC).", "r²SCAN+rVV10 force constants in VASP, 4 runs (99 to 102 atoms): 586 to 987 s each on 16 vCPUs (AMD EPYC, Intel Xeon).", "r²SCAN+rVV10 elastic constants in VASP, 6 runs (99 to 102 atoms): 744 to 1,284 s each on 16 vCPUs (AMD EPYC, Intel Xeon).", "HSE06 levels in VASP, 4 runs (99 to 102 atoms): 198 to 306 s each on 16 vCPUs (AMD EPYC).", "r²SCAN optical spectrum in VASP, 4 runs (99 to 102 atoms): 646 to 1,242 s each on 16 vCPUs (AMD EPYC)."]}